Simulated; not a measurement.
{"formula": "ZnMnSnO4", "space_group": "P4_122", "property": "refractive index and optical absorption", "method": {"name": "r²SCAN+U by independent particles, moved to HSE06's gap, without excitons, local fields, phonons or spin–orbit coupling", "program": "dft", "known_error": "We have no test on magnets, and in our tests on 54 other crystals with direct gaps over 1.2 eV, it missed the refractive index measured below the gap by 3% on average."}, "notes": ["The onsets share the error of HSE06's gap. In our tests on eight chalcogenides of divalent manganese, HSE06 missed the measured gap by 0.3 eV on average, and was about 1 eV too narrow in the one oxide.", "The remaining notes are on the crystal's structure and ground state.", "In our tests on oxides of divalent Mn or Ni, the gap in r²SCAN with a U was mostly too narrow, by up to 1.8 eV.", "r²SCAN+U can choose the wrong magnetic order, or give one to a crystal that really has none."], "caution": "Some of these results are doubtful; see the notes after them.", "values": {"refractive_index_at_long_wavelengths": 1.96, "electronic_permittivity": 3.85, "refractive_index_at_589_nm": 2.03, "refractive_index_at_589_nm_by_polarisation": {"across c": 2.03, "along c": 2.04}, "birefringence_at_long_wavelengths": 0.002, "birefringence_at_589_nm": 0.015, "abbe_number": null, "onset_of_direct_absorption_at_1_per_μm_eV": 2.66, "onset_above_band_gap_eV": 0.77, "onset_of_direct_absorption_at_10_per_μm_eV": 4.35, "direct_absorption_at_589_nm_per_μm": 0.36, "efficiency_of_an_ideal_solar_cell_0.5_μm_thick_by_direct_absorption_percent": 11.4}, "structure": {"cell": {"a": 6.223, "c": 8.7}, "sites": [["Zn", "4c", 0.2573, 0.2573, 0.375], ["Mn", "4a", 0, 0.2263, 0], ["Sn", "4b", 0.5, 0.2362, 0], ["O", "8d", 0.0098, 0.2628, 0.7494], ["O", "8d", 0.262, 0.4779, 0.9884]], "relaxed_in": "r²SCAN+U (U = 1.7 eV on Mn)", "starting_structure": "a calculated one from the Open Quantum Materials Database"}, "ground_state": {"method": "r²SCAN+U", "program": "dft", "energy_above_hull_meV_per_atom": 11, "magnetic_order": "antiferromagnetic"}, "notes_on_the_results": {"notes": ["Every transition is moved up by 0.95 eV, which makes the least direct gap 1.89 eV, as in HSE06. That is also its band gap.", "The transition across r²SCAN+U's least direct gap is weak: its Kane energy 2|p|²/m is 0.05 eV, as a mean over polarisations (0.07 across c and 0.00 along c). That is summed over the 5 transitions within about 0.03 eV of the lowest. The first transition at that point whose mean Kane energy is 1 eV or more lies 2.13 eV higher.", "Direct absorption that is under 1 per μm, but can still matter in a thick piece, begins at the least direct gap of 1.89 eV.", "Some polarisation reaches 1 per μm at 2.45 eV, and at 2.79 eV all of them do, a spread of 0.34 eV. By axis, it is first reached at 2.79 eV across c and 2.45 eV along c.", "Up to 9 eV, the mean ε₂, smoothed by 0.1 eV, has a peak of 3.7 at 8.5 eV.", "Light of 589 nm lies above the direct gap, so the index there is the real part of a complex one, which we haven't tested and which can change fast with the wavelength. The mean index rises by 0.0321 from 656 to 486 nm, for an Abbe number of 32.2, which doesn't count, since the crystal absorbs at or near those wavelengths.", "Sunlight (AM1.5G) offers 17.2 mA/cm² above the band gap of 1.89 eV, of which a film 500 nm thick on a mirror, with no reflection at its front, absorbs 7.9. With only the radiative loss of a perfect absorber with that gap, a film's efficiency would be 11.4%. That is as uncertain as the absorption near the edge.", "The shift exceeds the gap that it corrects, so the strength of the absorption near the edge is uncertain. Where that absorption is strong, the index is uncertain too, even at long wavelengths. In a magnet one shift for all transitions is crude, and those within an ion's own shell, which colour many such crystals, are missing.", "The remaining notes are on the crystal's structure and ground state.", "The crystal lies 11 meV per atom above another structure of this formula, one from OQMD in space group P4_122 too but with its atoms arranged differently."]}, "run_times": {"this_property": ["HSE06 single point with band energies (56 atoms, 8 k-points, bands at 3 k-points, spin-polarised): 1.8 min on 32 vCPUs (AMD EPYC).", "r²SCAN+U single point with independent-particle optics (56 atoms, 54 k-points, 452 bands, k·p interpolation between the k-points, spin-polarised): 4.0 min on 16 vCPUs (AMD EPYC).", "r²SCAN+U single point with independent-particle optics (56 atoms, 54 k-points, 1 k-point for the optics, 109 empty bands, spin-polarised): 1.9 min on 16 vCPUs (AMD EPYC).", "Together these used 2.5 vCPU-hours."]}}